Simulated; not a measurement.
{"step": "Al(acac)Cl* → AlCl* + acac*", "abbreviations": {"acac": "acetylacetonate, C5H7O2"}, "face": "NiAl(100)", "about": "Part of a network of reactions for the thermal atomic layer deposition of NiAl on itself. The slab was cut from the crystal at rev-vdW-DF2's lattice (a = 2.881 Å), and is 8.6 Å thick, with its lowest 57% of atoms held and Al outermost. In rev-vdW-DF2 its surface energy is 26% above that of the lowest face that was tried, (110), at chemical potentials midway between those of the film's equilibria with its two neighbouring solids. In rev-vdW-DF2's tests of this slab with Cl, CO and an adatom, a finer k-mesh than the energies' moved an energy of adsorption by up to 0.02 eV (1.4%), a wider cell (where the site was the same) by 0.007 eV (0.4%), and more held layers by 0.03 eV (1.9%), where the percentages are of those energies' mean size.", "method": "Plane-wave PAW DFT in our DFT code. rev-vdW-DF2 made the structures and vibrations, from starts that learned potentials proposed, and r²SCAN+rVV10, optB88-vdW and RPBE are single points on those structures. optB88-vdW is close kin to rev-vdW-DF2, so their agreement shows little, and RPBE has no dispersion, so it binds large fragments too weakly. A star marks what is adsorbed. Each fragment is alone in its cell on a clean face, where a film that grows is crowded and rough. Energies are electronic, with no zero-point energy unless they say so. The slab is Al48Ni36, with its lowest 48 atoms held, in a cell of 1.00 nm² by 27.5 Å, with a dipole correction. Its k-mesh is 2×2 shifted for structures and 3×3 shifted for energies, which are extrapolated from a Gaussian smearing of 0.2 eV. Each energy had a search for lower electronic states. rev-vdW-DF2's also tested for a magnet, and the other methods have spin only where it found one. Wavenumbers are with the slab held still, so by the reduced mass the stretch of a bond to one of its atoms is too low, by up to about half where that atom is much the lighter. Reactants and products are each at their lowest found, and apart, from runs that aren't among those timed here. Atoms count as bonded within 1.22 times the sum of their covalent radii plus 0.1 Å, and hollows of different stacking aren't told apart.", "search": "The learned potential PET-MAD began 32 scans, and refined the lowest, which it also tried at 24 other places. Another learned potential climbed from 32 copies of the lowest tops. DFT tried 3 of the lowest paths, and a lower one may exist. Moves between sites and conformers are taken to be faster than the step. One calculator jumped between all these structures, which is the likely cause of any warning on its trajectory's energy.", "known_errors": ["Against 15 barriers of small molecules on Ru, Rh, Ir and NiAl, derived from measurements (three are those of functionals that match molecular beams, one of them RPBE), the mean absolute error was 0.41 eV (46% of the mean size) in rev-vdW-DF2, 0.50 (55%) in r²SCAN+rVV10, 0.35 (39%) in optB88-vdW and 0.16 (18%) in RPBE. On average rev-vdW-DF2 put the 7 from the gas 0.56 eV (77%) too low, the 5 splittings on the surface 0.29 eV (31%) too low and the 3 recombinations 0.28 eV (22%) too high. In rev-vdW-DF2, 29 differences between them of over 0.2 eV (0.87 on average) were 58% off, and 86% had the right sign. So rev-vdW-DF2 missed our pass mark (0.2 eV and 25%, with differences under 50% off and 85% right in sign). RPBE met it. Trends between faces are barely tested. No measured case had a halogen, a precursor or a large ligand, or was on Mo or a silicide.", "In all 26 whole reactions that were checked against tabulated enthalpies (of metal halides, carbonyls and RuO₄), all four methods put the way from the gaseous precursor to the film too far uphill, by a mean 1.6 to 1.9 eV a molecule (47% to 57% of the mean size). Their spread doesn't show this error, and how it's shared among the steps is unknown.", "A random 162 steps were searched again on PET-MAD alone, about three times as hard and from another seed. In rev-vdW-DF2 its top was over 0.1 eV lower (about 14% of a typical barrier) in 24, and that much higher in 11. Only 10 of the lower ones were converged saddles that lead to the products, and those were at most 0.5 eV lower.", "As a test of the program alone, VASP made r²SCAN+rVV10 single points on the same structures for 1099 steps of smaller fragments without spin. Its barriers differed from our DFT code's by a mean 0.004 eV (0.6% of their mean size), and by at most 0.03."], "outcome": "The top is a saddle that was converged on DFT's forces, with a negative curvature along its mode. DFT relaxations from its two sides gave the structures before and after it. Those could stop at 0.05 eV/Å, so either may be a shelf and no true minimum.", "top_above_the_reactants_eV": {"rev-vdW-DF2": 0.94, "r²SCAN+rVV10": 1.19, "optB88-vdW": 1.03, "RPBE": 0.77, "range": "0.42 eV, 43% of their mean size (0.25 eV without RPBE)"}, "reaction_energy_eV": {"rev-vdW-DF2": 0.09, "r²SCAN+rVV10": 0.29, "optB88-vdW": 0.13, "RPBE": -0.14, "range": "0.43 eV, 265% of their mean size (0.20 eV without RPBE)", "signs": "differ, but only by RPBE's"}, "rates": {"about": "By transition-state theory, at kT/h over the highest in free energy of the top and the two sides, with no tunnelling, diffusion or count of equivalent paths. Where two fragments meet, a constant is per site, and is to be multiplied by both coverages. The adsorbate's atoms vibrate harmonically on a rigid slab, with imaginary modes and those under 50 cm⁻¹ raised to that, which understates the entropy of what is loosely bound.", "°C": [200, 300, 400], "forward": {"rev-vdW-DF2_zero_point_change_to_the_top_eV": 0.0, "rev-vdW-DF2_prefactor_over_the_top_at_300_°C_per_s": "3.4e+13", "log10_rate_constant_per_s": {"rev-vdW-DF2": [3.4, 5.2, 6.5], "r²SCAN+rVV10": [0.7, 3.0, 4.6], "optB88-vdW": [2.5, 4.5, 5.8], "RPBE": [5.2, 6.7, 7.8], "range": [4.5, 3.7, 3.2], "range_without_RPBE": [2.7, 2.2, 1.9]}}, "backward": {"rev-vdW-DF2_zero_point_change_to_the_top_eV": 0.03, "rev-vdW-DF2_prefactor_over_the_top_at_300_°C_per_s": "2.3e+13", "log10_rate_constant_per_s": {"rev-vdW-DF2": [3.9, 5.6, 6.7], "r²SCAN+rVV10": [3.4, 5.2, 6.4], "optB88-vdW": [3.4, 5.1, 6.4], "RPBE": [3.3, 5.1, 6.3], "range": [0.6, 0.5, 0.4], "range_without_RPBE": [0.5, 0.5, 0.3]}}}, "in_rev-vdW-DF2": {"apart": {"Al(acac)Cl*": "C to 1 Al (×2); O to 1 Al (×2)", "AlCl*": "Al to 4 Al", "acac*": "C to 1 Al (×3); O to 2 Al (×2)"}, "along_the_path": {"before": {"eV_against_the_top_on_the_structures_mesh": -0.85, "parting_Al1–O7_Å": 1.87, "bonded": "Al to 3 Al; C to 1 Al; O to 1 Al (×2)"}, "top": {"eV_against_the_top_on_the_structures_mesh": 0.0, "parting_Al1–O7_Å": 2.73, "bonded": "Al to 2 Al; C to 1 Al (×2); O to 2 Al; O to 1 Al"}, "after": {"eV_against_the_top_on_the_structures_mesh": -0.75, "parting_Al1–O7_Å": 4.9, "bonded": "Al to 4 Al; C to 1 Al (×2); O to 2 Al; O to 1 Al"}}, "at_the_top": {"bonds_to_the_slab_Å": {"Al1–Al(s)": [2.56, 2.6], "C6–Al(s)": [2.13], "O7–Al(s)": [1.83, 2.07], "C8–Al(s)": [2.22], "O15–Al(s)": [1.89]}, "own_bonds_Å": {"C2–C6": 1.52, "C6–O7": 1.5, "C6–C8": 1.53, "C8–C10": 1.42, "C10–C11": 1.5, "C10–O15": 1.3, "Al1–Cl16": 2.14}, "bader_charge_e": -2.84, "bader_charges_e": {"Al1": 0.45, "C2": 0.03, "C6": -0.16, "O7": -1.41, "C8": -0.44, "C10": 0.69, "C11": 0.01, "O15": -1.32, "Cl16": -0.82}, "work_function_eV": {"clean": 4.22, "with_it": 4.22}, "largest_move_of_a_slab_atom_Å": 0.23, "wavenumbers_cm-1": "12 46 72 84 108 113 144 152 156 192 195 238 254 270 286 345 416 477 501 507 539 586 689 714 831 897 936 982 996 1001 1061 1100 1188 1339 1349 1372 1391 1414 1420 1431 1441 2912 2928 2977 2982 2994 3018 3037", "structure_Å": "Al1 0.00 0.00 2.07; C2 -4.06 1.12 3.02; H3 -3.29 1.18 3.81; H4 -4.99 1.56 3.39; H5 -4.26 0.05 2.80; C6 -3.61 1.84 1.75; O7 -2.34 1.19 1.30; C8 -3.31 3.31 2.04; H9 -4.11 3.78 2.62; C10 -2.02 3.80 2.35; C11 -1.84 4.95 3.30; H12 -1.08 5.65 2.92; H13 -1.46 4.54 4.26; H14 -2.78 5.48 3.50; O15 -0.94 3.36 1.78; Cl16 -0.34 0.20 4.17; Al(s) 1.40 0.97 0.11; Al(s) -0.25 -1.56 0.05; Al(s) -4.93 1.72 0.08; Al(s) -1.08 2.39 0.17; Al(s) -2.57 0.06 -0.12; Al(s) -3.45 4.17 0.00"}}, "doubts": ["Some of these results are doubtful; see the notes after them."], "notes_on_the_results": {"doubts": ["On a rigid slab the saddle has no imaginary mode, so its lowest one is left out of the rates."]}, "run_times": ["a search for a fragment's poses with the learned potential PET-MAD (100 atoms): 714 s on 16 vCPUs (AMD EPYC).", "a search for a step's saddles with the learned potential PET-MAD (100 atoms): 2,134 s on 16 vCPUs (Intel Xeon).", "rev-vdW-DF2 search for a saddle and its ends in our DFT code, with the learned potential PET-MAD choosing the steps (100 atoms): 880 s on 16 vCPUs (AMD EPYC).", "rev-vdW-DF2 relaxation of a slab in our DFT code (84 atoms): 53 s on 16 vCPUs (Intel Xeon).", "rev-vdW-DF2 single point on a slab in our DFT code, with a search for lower electronic states, 3 runs (84 to 100 atoms): 37 to 489 s each on 16 vCPUs (AMD EPYC, Intel Xeon).", "r²SCAN+rVV10 single point on a slab in our DFT code, with a search for lower electronic states, 2 runs (84 to 100 atoms): 130 to 133 s each on 16 vCPUs (AMD EPYC).", "optB88-vdW single point on a slab in our DFT code, with a search for lower electronic states, 2 runs (84 to 100 atoms): 73 to 152 s each on 16 vCPUs (Intel Xeon).", "RPBE single point on a slab in our DFT code, with a search for lower electronic states, 2 runs (84 to 100 atoms): 33 to 44 s each on 16 vCPUs (AMD EPYC, Intel Xeon).", "searches for saddles and their ends with a learned potential, and not DFT (100 atoms): 27 s on one shared H100.", "rev-vdW-DF2 force constants of an adsorbate by finite differences in our DFT code, 3 runs (100 atoms): 438 to 1,630 s each on 16 vCPUs (AMD EPYC, Intel Xeon)."]}